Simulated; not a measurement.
{"series": "Wet etching by water, with 6 further water molecules: Si(SiH₃)–SiH₃, with H or OH on the centre", "what_changes": "the number of OH groups on the centre", "about": "These values are gathered from the members' own records, and the series may have further members that aren't given here. A pair of members is compared in the methods that have both. The methods disagree on it if two put it in opposite orders, each by more than any stated margin, and it's otherwise too close to tell if one is within that margin. Signs are counted likewise. A percentage is null where the mean size is within the margin. Agreement between methods doesn't show that they're right.", "quantities": [{"quantity": "the free-energy barrier at 25 °C, in kJ/mol, as the largest rise from the separate reactants, their complex or an intermediate", "methods_and_checks": ["Each cluster is a free molecule, whose name gives the bond that breaks after a dash, or as atoms 1 and 2 of its SMILES, and one step's rate isn't a film's etch rate. The functionals' values are def2-TZVPD single points by PySCF 2.15.1, in SMD water unless another continuum is named, on B3LYP-D4's structures, which a learned potential proposed, and with B3LYP-D4's vibrations. Any CCSD(T) is Psi4 1.11's DLPNO, with MP2's correction to the basis limit and ωB97M-V's solvation. The separate reactants are the cluster alone, and the etchant with its waters, each at 1 mol/L but for water, which is pure. Every method's barrier is along the path whose top is the lowest found by ωB97M-V, though it may start from a minimum beside that path, and every method's highest free energy is on that same path, which needn't be the lowest by the other methods. These calculations missed their check against measurements. ωB97M-V's barriers are 13 kJ/mol (17%) off on average for molecules in water, and order 49 of 53 clearly different pairs rightly, but its differences are about as far off as the measured ones are large. Against films' etch rates it's 27 kJ/mol (30%) off for Si, Ge and their compounds, and 44 (54%) too low for metals' oxides. It orders only 24 of 35 clear pairs of films rightly, and wrongly makes nitride faster than silica in dilute HF, and Ge slower than Si in H₂O₂."], "members": [{"member": "SiH₂(SiH₃)–SiH₃", "note": "Direct.", "ωB97M-V": 119.4, "PBE0-D3(BJ)": 114.8, "r²SCAN-D4": 115.3, "LC-ωPBE-D3(BJ)": 125.4, "ωB97M-V in C-PCM": 137.8}, {"member": "Si(SiH₃)(OH)₂–SiH₃", "note": "Associative.", "ωB97M-V": 83.0, "PBE0-D3(BJ)": 75.6, "r²SCAN-D4": 71.9, "LC-ωPBE-D3(BJ)": 92.6, "ωB97M-V in C-PCM": 86.6}], "agreement": {"margin": 4.0, "all methods": {"on_each_member's_sign": {"agree": 2, "disagree": 0}, "on_each_pair's_order": {"agree": 1, "disagree": 0}}, "PBE0-D3(BJ) against ωB97M-V": {"on_each_member's_sign": {"agree": 2, "disagree": 0}, "on_each_pair's_order": {"agree": 1, "disagree": 0}, "mean_difference": -6.0, "mean_absolute_difference_as_percent_of_the_mean_size": 5.9, "mean_absolute_difference_in_changes_between_members_as_percent_of_their_mean_size": 7.7}, "r²SCAN-D4 against ωB97M-V": {"on_each_member's_sign": {"agree": 2, "disagree": 0}, "on_each_pair's_order": {"agree": 1, "disagree": 0}, "mean_difference": -7.6, "mean_absolute_difference_as_percent_of_the_mean_size": 7.5, "mean_absolute_difference_in_changes_between_members_as_percent_of_their_mean_size": 19.2}, "LC-ωPBE-D3(BJ) against ωB97M-V": {"on_each_member's_sign": {"agree": 2, "disagree": 0}, "on_each_pair's_order": {"agree": 1, "disagree": 0}, "mean_difference": 7.8, "mean_absolute_difference_as_percent_of_the_mean_size": 7.7, "mean_absolute_difference_in_changes_between_members_as_percent_of_their_mean_size": 9.9}, "ωB97M-V in C-PCM against ωB97M-V": {"on_each_member's_sign": {"agree": 2, "disagree": 0}, "on_each_pair's_order": {"agree": 1, "disagree": 0}, "mean_difference": 11.0, "mean_absolute_difference_as_percent_of_the_mean_size": 10.9, "mean_absolute_difference_in_changes_between_members_as_percent_of_their_mean_size": 40.7}}}, {"quantity": "the path's highest free energy above the separate reactants at 25 °C, in kJ/mol", "methods_and_checks": ["Each cluster is a free molecule, whose name gives the bond that breaks after a dash, or as atoms 1 and 2 of its SMILES, and one step's rate isn't a film's etch rate. The functionals' values are def2-TZVPD single points by PySCF 2.15.1, in SMD water unless another continuum is named, on B3LYP-D4's structures, which a learned potential proposed, and with B3LYP-D4's vibrations. Any CCSD(T) is Psi4 1.11's DLPNO, with MP2's correction to the basis limit and ωB97M-V's solvation. The separate reactants are the cluster alone, and the etchant with its waters, each at 1 mol/L but for water, which is pure. Every method's barrier is along the path whose top is the lowest found by ωB97M-V, though it may start from a minimum beside that path, and every method's highest free energy is on that same path, which needn't be the lowest by the other methods. These calculations missed their check against measurements. ωB97M-V's barriers are 13 kJ/mol (17%) off on average for molecules in water, and order 49 of 53 clearly different pairs rightly, but its differences are about as far off as the measured ones are large. Against films' etch rates it's 27 kJ/mol (30%) off for Si, Ge and their compounds, and 44 (54%) too low for metals' oxides. It orders only 24 of 35 clear pairs of films rightly, and wrongly makes nitride faster than silica in dilute HF, and Ge slower than Si in H₂O₂."], "members": [{"member": "SiH₂(SiH₃)–SiH₃", "ωB97M-V": 119.4, "PBE0-D3(BJ)": 114.8, "r²SCAN-D4": 115.3, "LC-ωPBE-D3(BJ)": 125.4, "ωB97M-V in C-PCM": 137.8}, {"member": "Si(SiH₃)(OH)₂–SiH₃", "ωB97M-V": 83.0, "PBE0-D3(BJ)": 75.6, "r²SCAN-D4": 71.9, "LC-ωPBE-D3(BJ)": 92.6, "ωB97M-V in C-PCM": 86.6}], "agreement": {"margin": 4.0, "all methods": {"on_each_member's_sign": {"agree": 2, "disagree": 0}, "on_each_pair's_order": {"agree": 1, "disagree": 0}}, "PBE0-D3(BJ) against ωB97M-V": {"on_each_member's_sign": {"agree": 2, "disagree": 0}, "on_each_pair's_order": {"agree": 1, "disagree": 0}, "mean_difference": -6.0, "mean_absolute_difference_as_percent_of_the_mean_size": 5.9, "mean_absolute_difference_in_changes_between_members_as_percent_of_their_mean_size": 7.7}, "r²SCAN-D4 against ωB97M-V": {"on_each_member's_sign": {"agree": 2, "disagree": 0}, "on_each_pair's_order": {"agree": 1, "disagree": 0}, "mean_difference": -7.6, "mean_absolute_difference_as_percent_of_the_mean_size": 7.5, "mean_absolute_difference_in_changes_between_members_as_percent_of_their_mean_size": 19.2}, "LC-ωPBE-D3(BJ) against ωB97M-V": {"on_each_member's_sign": {"agree": 2, "disagree": 0}, "on_each_pair's_order": {"agree": 1, "disagree": 0}, "mean_difference": 7.8, "mean_absolute_difference_as_percent_of_the_mean_size": 7.7, "mean_absolute_difference_in_changes_between_members_as_percent_of_their_mean_size": 9.9}, "ωB97M-V in C-PCM against ωB97M-V": {"on_each_member's_sign": {"agree": 2, "disagree": 0}, "on_each_pair's_order": {"agree": 1, "disagree": 0}, "mean_difference": 11.0, "mean_absolute_difference_as_percent_of_the_mean_size": 10.9, "mean_absolute_difference_in_changes_between_members_as_percent_of_their_mean_size": 40.7}}}, {"quantity": "the free energy of the whole reaction with the neutral reagent, between separate molecules with no explicit water at 25 °C, in kJ/mol", "methods_and_checks": ["Each cluster is a free molecule, whose name gives the bond that breaks after a dash, or as atoms 1 and 2 of its SMILES, and one step's rate isn't a film's etch rate. The functionals' values are def2-TZVPD single points by PySCF 2.15.1, in SMD water unless another continuum is named, on B3LYP-D4's structures, which a learned potential proposed, and with B3LYP-D4's vibrations. Any CCSD(T) is Psi4 1.11's DLPNO, with MP2's correction to the basis limit and ωB97M-V's solvation. The separate reactants are the cluster alone, and the etchant with its waters, each at 1 mol/L but for water, which is pure.", "Against eight measured equilibria, ωB97M-V's net reactions are 28 kJ/mol (109%) too favourable for the four in which HF replaces a borate's OH, and 6 (47%) off on average for the rest."], "members": [{"member": "SiH₂(SiH₃)–SiH₃", "ωB97M-V": -72.9, "PBE0-D3(BJ)": -51.1, "r²SCAN-D4": -63.9, "LC-ωPBE-D3(BJ)": -58.8, "CCSD(T)": -66.5, "ωB97M-V in C-PCM": -77.0}, {"member": "Si(SiH₃)(OH)₂–SiH₃", "ωB97M-V": -127.6, "PBE0-D3(BJ)": -106.6, "r²SCAN-D4": -122.2, "LC-ωPBE-D3(BJ)": -113.1, "CCSD(T)": -122.5, "ωB97M-V in C-PCM": -131.7}], "agreement": {"margin": 4.0, "all methods": {"on_each_member's_sign": {"agree": 2, "disagree": 0}, "on_each_pair's_order": {"agree": 1, "disagree": 0}}, "PBE0-D3(BJ) against ωB97M-V": {"on_each_member's_sign": {"agree": 2, "disagree": 0}, "on_each_pair's_order": {"agree": 1, "disagree": 0}, "mean_difference": 21.4, "mean_absolute_difference_as_percent_of_the_mean_size": 21.3, "mean_absolute_difference_in_changes_between_members_as_percent_of_their_mean_size": 1.5}, "r²SCAN-D4 against ωB97M-V": {"on_each_member's_sign": {"agree": 2, "disagree": 0}, "on_each_pair's_order": {"agree": 1, "disagree": 0}, "mean_difference": 7.2, "mean_absolute_difference_as_percent_of_the_mean_size": 7.2, "mean_absolute_difference_in_changes_between_members_as_percent_of_their_mean_size": 6.6}, "LC-ωPBE-D3(BJ) against ωB97M-V": {"on_each_member's_sign": {"agree": 2, "disagree": 0}, "on_each_pair's_order": {"agree": 1, "disagree": 0}, "mean_difference": 14.3, "mean_absolute_difference_as_percent_of_the_mean_size": 14.3, "mean_absolute_difference_in_changes_between_members_as_percent_of_their_mean_size": 0.7}, "CCSD(T) against ωB97M-V": {"on_each_member's_sign": {"agree": 2, "disagree": 0}, "on_each_pair's_order": {"agree": 1, "disagree": 0}, "mean_difference": 5.75, "mean_absolute_difference_as_percent_of_the_mean_size": 5.7, "mean_absolute_difference_in_changes_between_members_as_percent_of_their_mean_size": 2.4}, "ωB97M-V in C-PCM against ωB97M-V": {"on_each_member's_sign": {"agree": 2, "disagree": 0}, "on_each_pair's_order": {"agree": 1, "disagree": 0}, "mean_difference": -4.1, "mean_absolute_difference_as_percent_of_the_mean_size": 4.1, "mean_absolute_difference_in_changes_between_members_as_percent_of_their_mean_size": 0.0}}}]}